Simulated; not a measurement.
{"formula": "In2Si2O7", "space_group": "C2/m", "property": "point defect", "of": {"defect": "Sn on In's site"}, "method": {"name": "HSE06 supercell at one k-point, with the atoms held where r²SCAN left them after a search in PBEsol, and corrected for its size", "program": "VASP 6.6.1, with our DFT code for the band gap and the permittivities, and pydefect 0.10.1 for the correction", "known_error": "Twenty donors' levels were 0.13 eV from measured ones on average, but the eight deeper than 0.1 eV were 0.3 off and the worst 1.2."}, "notes": ["Charges from +1 to −1 were calculated, in a supercell of 88 atoms whose images lie 10.3 Å apart. There, at one mean-value k-point, away from Γ, VASP relaxed nine defect structures with PBEsol, and then, with r²SCAN, the best at each charge that the defect held. A relaxation stops, often at its first step in the second functional, once it is predicted to gain under 4 meV more in the first or 8 meV in the second, and that gain is counted. One that runs out of steps may have up to 50 meV left. The size correction (after Kumagai and Oba) uses a static permittivity of 7.6 to 10.3 by axis.", "Only the nearest neighbours are listed, so longer bonds may be left out.", "The remaining notes are on the crystal's structure and ground state.", "The gap in r²SCAN is typically 20 to 30% too narrow, by our tests."], "caution": "Some of these results are doubtful; see the notes after them.", "values": {"host_band_gap_eV": 4.71, "stable_charges": null, "transition_levels": [{"charges": "+1/-1", "above_valence_band_eV": null, "below_conduction_band_eV": null}]}, "structure": {"cell": {"a": 6.65, "b": 8.634, "c": 4.711, "beta": 102.82}, "sites": [["In", "4g", 0, 0.3078, 0], ["Si", "4i", 0.2201, 0, 0.4101], ["O", "2c", 0, 0, 0.5], ["O", "4i", 0.3897, 0, 0.7171], ["O", "8j", 0.2348, 0.1557, 0.2186]], "relaxed_in": "r²SCAN", "starting_structure": "a measured one from the Crystallography Open Database"}, "ground_state": {"method": "r²SCAN", "program": "our DFT code", "energy_above_hull_meV_per_atom": 0, "magnetic_order": "none"}, "notes_on_the_results": {"notes": ["VASP then ran HSE06 on three of the defect's structures and on the perfect cell, with the atoms held. Those are the states that were stable in r²SCAN or might become so, and the hybrid hasn't tested any other charge. The valence-band top is the perfect cell's highest level, moved by r²SCAN's step from its k-point to the true top, and the gap of 4.7 eV is HSE06's by our DFT code.", "As the Fermi level rises through the gap, the defect's charge seems to go from +1 to −1. (+1/−1) isn't settled: at a charge of 0, the study in r²SCAN, with self-interaction taken out, traps its electron, and the hybrid binds it less than that study does, and by under 0.6 eV if at all, on a structure from that study. Whatever that state's energy, the charges +1 and −1 cross 4.20 eV above the valence-band top and 0.51 eV below the conduction-band bottom, so the donor level is at least that deep. The charge of −1 may not be stable at all, since the state at a charge of 0 may lie lower.", "Counting from the valence-band top, the study from r²SCAN's energies, in the same gap, has (+1/0) at 3.64 eV. That study's energy at a charge of 0 isn't plain r²SCAN's, whose self-interaction tends to spread a carrier. The trapped electron's energy is taken from its orbital, as calculated in the same structure without that carrier. Not all of that study's levels are settled.", "At a charge of +1, it has 6 O at 2.05 to 2.15 Å, where In had 6 O at 2.12 to 2.25 Å. At a charge of −1, it has 6 O at 2.28 to 2.47 Å, where In had 6 O at 2.12 to 2.25 Å.", "With self-interaction taken out, the study in r²SCAN traps an electron 1.07 eV from the conduction-band bottom, at a charge of 0. Methods can differ by half an eV or more on such a carrier, even on one structure.", "These further numbers aren't settled. A state at a charge of 0 isn't counted, since a carrier is bound less than in r²SCAN with its self-interaction taken out. If it is counted, then by HSE06's own states, at +1, 0 and −1, the metastable (+1/0) lies 0.43 eV below the conduction-band bottom.", "No starting structure put a second electron into the first one's distortion, so a state with two may lie lower than any here, which would deepen its level or add one.", "HSE06 often makes so wide a gap too narrow, by a few tenths of an eV or, in the widest, by over 2 eV, so levels may lie further from one edge or both than is given, and one just inside the true gap may be missed."]}, "run_times": {"this_property": ["Our DFT code, r²SCAN single point (11 atoms, 80 k-points): 7 s on 4 vCPUs (AMD EPYC).", "Our DFT code, HSE06 single point with band energies (11 atoms, 48 k-points, bands at 3 k-points): 27 s on 16 vCPUs (AMD EPYC).", "Our DFT code, r²SCAN single point with band energies (11 atoms, 144 k-points, bands at 4 k-points): 11 s on 4 vCPUs (AMD EPYC).", "Our DFT code, r²SCAN DFPT Γ-point phonons, permittivity and Born charges with their ground state (11 atoms, 80 k-points, further k-points of its own for the field's response): 21 s on 16 vCPUs (AMD EPYC).", "pydefect, finite-size charge corrections, 15 runs: 2 to 4 s each on 4 vCPUs (AMD EPYC), summing to 42 s.", "Its runs, timed or not, include those on the perfect crystal, and the semilocal search for the defect's structures."]}}